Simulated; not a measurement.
{"formula": "Na4NiRhO6", "space_group": "C2", "property": "electric field gradients and quadrupole couplings", "method": {"name": "r²SCAN+U (U = 2.4 eV on Ni)", "program": "our DFT code", "known_error": "In our tests on 74 crystals, none a known magnet or with a U, 83 quadrupole couplings lay typically 10% from the measured ones, but small ones can be far off, and in four salts with nearly degenerate d orbitals Fe's Mössbauer splittings were mostly 1.6 to 3 times too large."}, "notes": ["The gradients are for atoms at rest. Vzz is the tensor's principal value of largest size. A coupling is the size of eQVzz/h, for the isotope's tabulated quadrupole moment Q (Stone, IAEA, INDC(NDS)-0833, 2021). A site's number counts its element's sites in the structure's order.", "The gradient at Ni is less sure than the known error says. In our repeats of gradients over 0.3 × 10²¹ V/m² that passed our other checks, our DFT code's and VASP's sizes differed by over a quarter at 17 of 48 sites of Ni and 12 of 44 of Ir, against 4% of all others.", "The remaining notes are on the crystal's structure and ground state.", "r²SCAN+U can choose the wrong magnetic order, or give one to a crystal that really has none."], "caution": "Some of these results are doubtful; see the notes after them.", "values": {"sites": {"Na1": {"Vzz_1e21_V_per_m2": -1.49, "asymmetry": 0.62, "Vzz_axis": "at 35° to its shortest bond (to O)", "isotope": "23Na", "quadrupole_coupling_size_MHz": 3.74, "highest_NQR_line_MHz": 1.98}, "Na2": {"Vzz_1e21_V_per_m2": -1.38, "asymmetry": 0.35, "Vzz_axis": "at 43° to its shortest bond (to O)", "isotope": "23Na", "quadrupole_coupling_size_MHz": 3.48, "highest_NQR_line_MHz": 1.77}, "Na3": {"Vzz_1e21_V_per_m2": -2.16, "asymmetry": 0.2, "Vzz_axis": "towards a neighbouring O", "isotope": "23Na", "quadrupole_coupling_size_MHz": 5.44, "highest_NQR_line_MHz": 2.74}, "Na4": {"Vzz_1e21_V_per_m2": 0.98, "asymmetry": 0.38, "Vzz_axis": "at 67° to its shortest bond (to O)", "isotope": "23Na", "quadrupole_coupling_size_MHz": 2.47, "highest_NQR_line_MHz": 1.26}, "Ni": {"Vzz_1e21_V_per_m2": 0.77, "asymmetry": 0.95, "isotope": "61Ni", "quadrupole_coupling_size_MHz": 3.0, "highest_NQR_line_MHz": 1.71}, "Rh": {"Vzz_1e21_V_per_m2": 7.64, "asymmetry": 0.15}, "O1": {"Vzz_1e21_V_per_m2": -11.0, "asymmetry": 0.45, "isotope": "17O", "quadrupole_coupling_size_MHz": 6.83, "highest_NQR_line_MHz": 1.98}, "O2": {"Vzz_1e21_V_per_m2": 8.37, "asymmetry": 0.66, "isotope": "17O", "quadrupole_coupling_size_MHz": 5.18, "highest_NQR_line_MHz": 1.45}, "O3": {"Vzz_1e21_V_per_m2": -11.3, "asymmetry": 0.42, "isotope": "17O", "quadrupole_coupling_size_MHz": 7.0, "highest_NQR_line_MHz": 2.03}}}, "structure": {"cell": {"a": 5.349, "b": 9.171, "c": 5.584, "beta": 109.24}, "sites": [["Na", "2a", 0, 0, 0], ["Na", "2a", 0, 0.317, 0], ["Na", "2a", 0, 0.661, 0], ["Na", "2b", 0, 0.1575, 0.5], ["Ni", "2b", 0, 0.825, 0.5], ["Rh", "2b", 0, 0.489, 0.5], ["O", "4c", 0.1998, 0.656, 0.7058], ["O", "4c", 0.2556, 0.8466, 0.2929], ["O", "4c", 0.256, 0.9744, 0.7052]], "relaxed_in": "r²SCAN+U (U = 2.4 eV on Ni)", "starting_structure": "a guess, made by putting other elements into another crystal's structure, and relaxing or resizing it with learned potentials"}, "ground_state": {"method": "r²SCAN+U", "program": "our DFT code", "energy_above_hull_meV_per_atom": 26, "magnetic_order": "ferrimagnetic"}, "notes_on_the_results": {"notes": ["The gradients are those of the magnetic state, whose order, uneven filling of the orbitals or slight distortion can give a site a gradient or an asymmetry that the structure's symmetry forbids. Where it makes a site's atoms differ, the largest is given. Vzz runs from −11.0 to +5.7 at O1, from +5.56 to +8.37 at O2 and from −11.3 to +8.2 at O3. An NQR line leaves out the hyperfine field of that order, which would split it.", "Where the asymmetry is near 1, Vzz's sign and axis say little.", "The remaining notes are on the crystal's structure and ground state.", "A distortion to a lower symmetry strains the crystal by up to 1.1% and shifts atoms by up to 0.06 Å, which is averaged out in the structure that is given.", "The electrons with a U may settle in several states, and this is the lowest that a search found in this cell.", "The crystal has moments on Rh, which has no U, and in our tests on such compounds the gap in r²SCAN+U was typically a third of HSE06's.", "The ground state leaves out spin–orbit coupling, which is strong on Rh, and can change or remove the moments, and with them the order and any gap."]}, "run_times": {"this_property": ["Our DFT code, r²SCAN+U single point with electric field gradients (24 atoms, 144 k-points, spin-polarised): 75 s on 16 vCPUs (AMD EPYC)."]}}